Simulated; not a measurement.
{"formula": "K3Sc2NpSe6", "space_group": "C2/m", "property": "orbital make-up of the electronic states", "method": {"name": "r²SCAN+rVV10, with Löwdin's projections of the states", "program": "our DFT code", "known_error": "In our tests on 61 crystals, our DFT code and VASP agreed within 0.05 eV on a centre and 1 point on a share nine times in ten, but another choice of orbitals often changes a share by 10 to 60% of itself, and typically moves a centre by 0.1 eV, or by 0.3 for an early metal's d and 0.7 for a metal's p."}, "notes": ["Our DFT code projects the states on free atoms' orbitals, made orthogonal by Löwdin's method, and our own script averages over energy, so counts and shares are approximate.", "A shell's centre is the mean energy of the middle 80% of its filled states, over all its element's atoms, and its marks are the means around their 10% and 90% points. Its count includes its share of the bonds, so a formally empty shell has one too.", "Energies are from the valence-band top, and states are counted down to −12 eV, or −17 for K 3p, Sc 3d, Np 6d and Se 4p. A shell may have gaps between its marks, so its centre is a mean and needn't be a level. Weight in a distant band can pull a mark far out, and the centre too.", "In reality the 5f states of Np are much changed by spin–orbit coupling and by correlation, which are left out, so their figures are only a rough guide.", "The shares of the highest filled and the lowest empty state are means over any states that are degenerate with them. Those within 0.3 eV can differ, since a flatter band nearby can outweigh that state.", "The rest of the states lies in shells that aren't named, such as most elements' outer s, or in no orbital, as between the atoms. Most metals' empty p shells aren't projected on, so their neighbours' counts and shares take in part of that weight.", "The d shells of Sc and Np are wide enough to take in part of the neighbours' states, so their weight in the filled states can be too high.", "These states are calculated without spin–orbit coupling, which would split Se 4p.", "The remaining notes are on the crystal's structure and ground state.", "A partly filled 5f shell has several states in r²SCAN, and a calculation can end in one that is up to 0.1 eV per atom above the lowest, with another gap and another ranking of the magnetic orders.", "The ground state's moments on neptunium are the spins alone, without the orbital moments that spin–orbit coupling brings. The real moments on neptunium, and their order, may be quite different, or they may vanish.", "r²SCAN puts the filled 5f levels of neptunium too high and the empty ones too low, so the real gap may be much wider than r²SCAN's.", "r²SCAN+rVV10 can choose the wrong magnetic order, or give one to a crystal that really has none."], "caution": "The crystal's structure or ground state is in some doubt; see the notes after the results.", "structure": {"cell": {"a": 7.08, "b": 12.263, "c": 7.895, "beta": 107.45}, "sites": [["K", "2a", 0, 0, 0], ["K", "4g", 0, 0.3375, 0], ["Sc", "4h", 0, 0.1671, 0.5], ["Np", "2d", 0, 0.5, 0.5], ["Se", "4i", 0.2155, 0, 0.701], ["Se", "8j", 0.2435, 0.3243, 0.7023]], "relaxed_in": "r²SCAN+rVV10", "starting_structure": "a calculated one from the Alexandria database"}, "values": {"filled_shells": {"K 3p": {"electrons_per_atom": 6.0, "centre_eV": -14.48, "lower_mark_eV": -14.6, "upper_mark_eV": -14.2}, "Sc 3d": {"electrons_per_atom": 1.6, "centre_eV": null, "lower_mark_eV": null, "upper_mark_eV": -2.0}, "Np 6d": {"electrons_per_atom": 2.0, "centre_eV": null, "lower_mark_eV": null, "upper_mark_eV": -2.4}, "Np 5f": {"electrons_per_atom": 4.2, "centre_eV": -0.45, "lower_mark_eV": -1.9, "upper_mark_eV": -0.2}, "Se 4p": {"electrons_per_atom": 4.9, "centre_eV": -2.85, "lower_mark_eV": -4.1, "upper_mark_eV": -1.8}}, "shares_within_0.3_eV_of_the_valence_band_top_percent": {"Np 5f": 83, "Se 4p": 11, "Sc 3d": 4, "the rest": 2}, "shares_within_0.3_eV_of_the_conduction_band_bottom_percent": {"Sc 3d": 60, "Np 6d": 18, "Se 4p": 7, "Np 5f": 3, "the rest": 12}, "shares_of_the_highest_filled_state_percent": {"Np 5f": 70, "Se 4p": 27, "Sc 3d": 3, "the rest": 1}, "shares_of_the_lowest_empty_state_percent": {"Sc 3d": 58, "Np 6d": 22, "Se 4p": 5, "the rest": 14}, "other_spins_edge_below_the_valence_band_top_eV": 1.22, "other_spins_edge_above_the_conduction_band_bottom_eV": 0.14, "top_and_bottom_have_opposite_spins": false}, "ground_state": {"method": "r²SCAN+rVV10", "program": "our DFT code", "energy_above_hull_meV_per_atom": null, "magnetic_order": "ferromagnetic", "kind_of_order_is_decided_in_this_method": false}, "notes_on_the_results": {"notes": ["Part of Sc 3d lies far down, among the s bands, which pull its lower mark down to −8.3 eV, and can pull its centre too, which comes out at −3.03 eV, so neither is given as a value.", "Part of Np 6d lies far down, among the s bands, which pull its lower mark down to −12.9 eV, and can pull its centre too, which comes out at −4.57 eV, so neither is given as a value.", "The highest energy at which K 3p holds most of the states is −14.34 eV, and the next band begins 0.70 eV above that.", "The remaining notes are on the crystal's structure and ground state.", "The magnetic order is undecided, since the lowest states are too close to rank with confidence. The spins lie 7.1 Å or more apart and hardly couple, so they would be paramagnetic at all but the lowest temperatures.", "The gap depends on the order: in r²SCAN+rVV10 and on the same k-points, another state, with opposed spins and no net moment, has a gap that is 0.16 eV wider.", "The f electrons can settle in several states here, and a plain start needn't reach the lowest. So after a first relaxation and search of the magnetic orders, our DFT code searched for it, on coarse settings and with no symmetry imposed. The r²SCAN+rVV10 structure and order were then found again, starting from that search's orbitals, which may have less symmetry than the structure that is given. A lower state may still exist, as in a larger cell. The crystal isn't compared with competing phases, since their orbitals weren't searched in that way. The ground state wasn't run with spin–orbit coupling, since such a run can't be started from chosen orbitals here."]}, "run_times": {"this_property": ["Our DFT code, r²SCAN+rVV10 single point with density of states (12 atoms, 100 k-points, 720-point k-mesh for the density of states, spin-polarised): 5.7 min on 16 vCPUs (Intel Xeon)."]}}